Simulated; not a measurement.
{"formula": "CaCuAuSi2", "space_group": "I-4m2", "property": "orbital make-up of the electronic states", "method": {"name": "r²SCAN, with Löwdin's projections of the states", "program": "our DFT code", "known_error": "In our tests on 61 crystals, our DFT code and VASP agreed within 0.05 eV on a centre and 1 point on a share nine times in ten, but another choice of orbitals often changes a share by 10 to 60% of itself, and typically moves a centre by 0.1 eV, or by 0.3 for an early metal's d and 0.7 for a metal's p."}, "notes": ["Our DFT code projects the states on free atoms' orbitals, made orthogonal by Löwdin's method, and our own script averages over energy, so counts and shares are approximate.", "A shell's centre is the mean energy of the middle 80% of its filled states, over all its element's atoms, and its marks are the means around their 10% and 90% points. Its count includes its share of the bonds, so a formally empty shell has one too.", "Energies are from the Fermi level, and states are counted down to −12 eV, or −17 for Si 3p. A shell may have gaps between its marks, so its centre is a mean and needn't be a level. Weight in a distant band can pull a mark far out, and the centre too.", "Densities of states are of both spins, and are converged to about 5%, except beside narrow peaks and in dips. Those at the Fermi level are averaged over about 0.1 eV, so beside a steep edge they take in its tail.", "The rest of the states lies in shells that aren't named, such as most elements' outer s, or in no orbital, as between the atoms. Most metals' empty p shells aren't projected on, so their neighbours' counts and shares take in part of that weight.", "The empty d shell of Ca is projected on for the shares, and not for the counts.", "The d shell of Ca is wide enough to take in part of the neighbours' states, so its weight at the Fermi level can be too high.", "These states are calculated without spin–orbit coupling, which would split Au 5d."], "values": {"filled_shells": {"Cu 3d": {"electrons_per_atom": 9.7, "centre_eV": -3.34, "lower_mark_eV": -4.1, "upper_mark_eV": -2.2}, "Au 5d": {"electrons_per_atom": 9.6, "centre_eV": -5.77, "lower_mark_eV": -7.0, "upper_mark_eV": -3.5}, "Si 3p": {"electrons_per_atom": 3.5, "centre_eV": -3.48, "lower_mark_eV": -7.1, "upper_mark_eV": -0.7}}, "states_at_the_fermi_level_per_eV_per_atom": 0.26, "mean_states_per_eV_per_atom_in_ranges_from_the_fermi_level": {"−1.5 to 0 eV": 0.43, "−0.3 to 0 eV": 0.3, "0 to 0.3 eV": 0.26, "0 to 1.5 eV": 0.21}, "shares_at_the_fermi_level_percent": {"Si 3p": 49, "Ca 3d": 18, "Cu 3d": 9, "Au 5d": 8, "the rest": 17}, "states_at_the_fermi_level_per_eV_per_atom_of_its_element": {"Ca 3d": 0.23, "Cu 3d": 0.11, "Au 5d": 0.1, "Si 3p": 0.32}}, "structure": {"cell": {"a": 4.159, "c": 10.086}, "sites": [["Ca", "2a", 0, 0, 0], ["Cu", "2c", 0, 0.5, 0.25], ["Au", "2d", 0, 0.5, 0.75], ["Si", "4e", 0, 0, 0.3846]], "relaxed_in": "r²SCAN", "starting_structure": "a calculated one from the Open Quantum Materials Database"}, "ground_state": {"method": "r²SCAN", "program": "our DFT code", "energy_above_hull_meV_per_atom": 1, "magnetic_order": "none"}, "notes_on_the_results": {"notes": ["Within 1.5 eV of the Fermi level the density of states, per eV and atom and averaged over about 0.1 eV, is highest (0.51) at −1.25 eV. It stays above half of that from −2.53 to +0.47 eV, which reaches beyond those 1.5 eV. Within 1.5 eV of the Fermi level it is lowest (0.14) at the upper end of that range."]}, "run_times": {"this_property": ["Our DFT code, r²SCAN single point with density of states, 2 runs (5 atoms, 9×9×9 k-mesh, 17×17×17 k-mesh for the density of states): 48 to 49 s each on 4 vCPUs (AMD EPYC).", "Of these, the runs added for the analysis of the shells (methods run: r²SCAN) used 3.2 vCPU-minutes.", "Of these, the runs added for the analysis of the Fermi level (methods run: r²SCAN) used 3.3 vCPU-minutes.", "A calculation may also rest on runs that weren't added for it."]}}